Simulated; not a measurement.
{"formula": "ScMg4Pd15", "space_group": "P4/mmm", "property": "relaxed structure and formation energy", "method": {"name": "r²SCAN", "program": "dft", "known_error": "On alloys and other crystals with few anions or none in our tests, it missed measured formation enthalpies by 0.05 eV per atom and volumes by 1.5% on average. Its competing phases and elements may have used any of our builds. Put on one zero, their energies agreed within 0.13 meV per atom in nine of ten, but about one magnetic run in fifty ended in another state."}, "notes": ["A learned potential took the relaxation's first steps, and DFT finished it. No distortion of lower symmetry was looked for, except any that an order of spins or orbitals brings, so the crystal may be unstable against one.", "The hull is built from a list of measured and predicted phases of these elements, in the same method. Most of those were relaxed by a learned potential and then loosely by DFT, which in a few left the potential's cell as it was.", "In our tests the cohesive energies of 22 transition metals missed by 0.4 eV per atom on average, and a compound carries its elements' errors in proportion.", "The states at the Fermi level are averaged over about 0.1 eV.", "A label such as Mg1 counts that element's sites, in the structure's order.", "The formation energy is relative to hcp Sc (ferromagnetic in r²SCAN, unlike the real metal; the moments lower that metal by about 40 meV per Sc atom), hcp Mg and fcc Pd (ferromagnetic in r²SCAN, unlike the real metal; the moments lower that metal by about 10 meV per Pd atom).", "Our list of phases has no other structure of this formula, so none was compared."], "structure": {"cell": {"a": 3.949, "c": 19.638}, "sites": [["Sc", "1a", 0, 0, 0], ["Mg", "2g", 0, 0, 0.202], ["Mg", "2g", 0, 0, 0.4003], ["Pd", "1c", 0.5, 0.5, 0], ["Pd", "2e", 0, 0.5, 0.5], ["Pd", "2h", 0.5, 0.5, 0.2014], ["Pd", "2h", 0.5, 0.5, 0.401], ["Pd", "4i", 0, 0.5, 0.1015], ["Pd", "4i", 0, 0.5, 0.3012]], "relaxed_in": "r²SCAN", "before_relaxation": {"source": "a calculated one from the Alexandria database", "space_group": "P4/mmm", "cell": {"a": 3.975, "c": 19.919}, "sites": [["Sc", "1a", 0, 0, 0], ["Mg", "2g", 0, 0, 0.2019], ["Mg", "2g", 0, 0, 0.4003], ["Pd", "1c", 0.5, 0.5, 0], ["Pd", "2e", 0, 0.5, 0.5], ["Pd", "2h", 0.5, 0.5, 0.2011], ["Pd", "2h", 0.5, 0.5, 0.4008], ["Pd", "4i", 0, 0.5, 0.1012], ["Pd", "4i", 0, 0.5, 0.301]]}}, "values": {"formation_energy_eV_per_atom": -0.542, "energy_above_hull_meV_per_atom": 8, "cohesive_energy_eV_per_atom": 4.16, "band_gap_eV": 0.0, "states_at_fermi_level_per_eV_per_atom": 0.88, "unenhanced_sommerfeld_coefficient_mJ_per_K2_per_mol_of_atoms": 2.08, "density_g_per_cm3": 9.43, "volume_Å3_per_atom": 15.31, "magnetic_order": "none", "dimensions_of_bonding": 3, "is_polar": false, "nearest_neighbours_Å": {"Mg–Pd": 2.77, "Pd–Pd": 2.77, "Sc–Pd": 2.79}, "neighbours": {"Sc": "12 Pd (4 at 2.79 and 8 at 2.81 Å) [cuboctahedron]", "Mg1 and Mg2": "12 Pd at 2.77 to 2.79 Å [cuboctahedron]", "Pd1": "4 Sc at 2.79 Å and 8 Pd at 2.81 Å [cuboctahedron]", "Pd2, Pd3, Pd4 and Pd6": "8 Pd at 2.77 to 2.79 Å and 4 Mg at 2.77 to 2.79 Å [cuboctahedron]", "Pd5": "8 Pd (2 at 2.78, 4 at 2.79 and 2 at 2.81 Å), 2 Mg at 2.79 Å and 2 Sc at 2.81 Å [cuboctahedron]"}, "shortest_distances_of_other_pairs_Å": {"Mg–Mg": 3.89, "Sc–Sc": 3.95, "Sc–Mg": 3.97}, "lowest_mixture_of_other_formulas": [{"formula": "MgPd3", "space_group": "I4/mmm", "share_of_atoms": 0.733, "formation_energy_eV_per_atom": -0.471, "structure_is_from": "the Materials Project"}, {"formula": "Sc3MgPd12", "space_group": "P4/mmm", "share_of_atoms": 0.267, "formation_energy_eV_per_atom": -0.765, "structure_is_from": "Alexandria"}], "energy_above_that_mixture_meV_per_atom": 8}, "notes_on_the_results": {"notes": ["The relaxed crystal is itself among the listed phases, one from Alexandria.", "No lower state came from starting with parallel or opposed spins."]}, "run_times": {"relaxation_and_ground_state": ["The learned potential PET-MAD, first guess at the structure, which DFT may not use (20 atoms): 9 s on 4 vCPUs (Intel Xeon).", "r²SCAN single point, 18 runs (20 atoms): from 15 s (32 k-points, spin-polarised) to 54 s (100 k-points, spin-polarised, light settings) on 4 vCPUs, summing to 13 min.", "r²SCAN single point, 5 runs (20 atoms): from 15 s (100 k-points, spin-polarised, light settings) to 46 s (864 k-points) on 16 vCPUs, summing to 2.0 min.", "r²SCAN relaxation (20 atoms, 128 k-points, 4 steps): 9 s on 16 vCPUs (AMD EPYC).", "r²SCAN single point with band energies (20 atoms, 144 k-points, bands at 96 k-points): 42 s on 16 vCPUs (Intel Xeon).", "Together these used 99 vCPU-minutes."]}}